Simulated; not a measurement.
{"formula": "AgCrSnSe4", "space_group": "Imma", "property": "Bader charges", "method": {"name": "r²SCAN, with Bader's analysis of the density", "program": "our DFT code", "known_error": "In our tests on over 100 crystals, our DFT code's and VASP's mean charges of an element differed by 0.01 e in the median, and by about 0.3 e at most, in perchlorates, where our DFT code's match a calculation with all the electrons."}, "notes": ["A Bader charge is not an oxidation state: in a salt it's usually smaller, and in an alloy it also counts how the atoms share the space.", "Our own script averages the atoms' charges, and gives any maximum of the density on a bond between two like atoms of a non-metal or metalloid to those atoms.", "The values leave out spin–orbit coupling.", "The remaining notes are on the crystal's structure and ground state.", "r²SCAN can choose the wrong magnetic order, or give one to a crystal that really has none."], "caution": "The crystal's structure or ground state is in some doubt; see the notes after the results.", "structure": {"cell": {"a": 7.699, "b": 7.929, "c": 10.952}, "sites": [["Ag", "4e", 0, 0.25, 0.641], ["Cr", "4c", 0.25, 0.25, 0.25], ["Sn", "4a", 0, 0, 0], ["Se", "8h", 0, 0.0345, 0.2451], ["Se", "8i", 0.2421, 0.25, 0.0158]], "relaxed_in": "r²SCAN", "starting_structure": "a calculated one from the Materials Project"}, "values": {"mean_charges_e": {"Ag": 0.35, "Cr": 1.28, "Sn": 1.37, "Se": -0.75}, "mean_basin_volumes_Å3": {"Ag": 23.5, "Cr": 11.1, "Sn": 17.4, "Se": 28.8}}, "ground_state": {"method": "r²SCAN", "program": "our DFT code", "energy_above_hull_meV_per_atom": 0, "magnetic_order": "antiferromagnetic"}, "notes_on_the_results": {"notes": ["The remaining notes are on the crystal's structure and ground state.", "The ground state's band edges weren't searched for again with spin–orbit coupling, so its gap with that may be too wide.", "Without a U, the gap in r²SCAN of a compound with moments on an open d shell can be several times too narrow."]}, "run_times": {"this_property": ["Our DFT code, r²SCAN single point with Bader charges (28 atoms, 150 k-points, spin-polarised): 91 s on 16 vCPUs (AMD EPYC)."]}}